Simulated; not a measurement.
{"formula": "NaAuP2", "space_group": "C2/c", "property": "refractive index and optical absorption", "method": {"name": "r²SCAN by independent particles, moved to HSE06's gap, without excitons, local fields, phonons or spin–orbit coupling", "program": "dft", "known_error": "In our tests on 54 crystals with direct gaps over 1.2 eV, it missed the refractive index measured below the gap by 3% on average, while Abbe numbers were about a quarter too high, and absorption near the edge was often only half the measured."}, "notes": ["If p, d or f levels of Au form a band edge, spin–orbit coupling mixes them, which can brighten a weak or forbidden transition, though not one that parity forbids, and can shrink the spread between polarisations.", "Coordinates of k are in the reciprocal axes of the conventional cell."], "caution": "Some of these results are doubtful; see the notes after them.", "values": {"refractive_index_at_long_wavelengths": 3.17, "electronic_permittivity": 10.0, "refractive_index_at_589_nm": 3.8, "refractive_index_at_589_nm_by_polarisation": {"along b": 3.51, "at 27° from c": 3.58, "at 59° from a": 4.27}, "birefringence_at_long_wavelengths": 0.462, "birefringence_at_589_nm": 0.759, "abbe_number": null, "onset_of_direct_absorption_at_1_per_μm_eV": 1.29, "onset_above_band_gap_eV": 0.72, "onset_of_direct_absorption_at_10_per_μm_eV": 2.2, "direct_absorption_at_589_nm_per_μm": 7.1, "efficiency_of_an_ideal_solar_cell_0.5_μm_thick_by_direct_absorption_percent": 10.0}, "structure": {"cell": {"a": 6.222, "b": 10.813, "c": 5.684, "beta": 121.94}, "sites": [["Na", "4e", 0, 0.1832, 0.25], ["Au", "4e", 0, 0.9076, 0.25], ["P", "8f", 0.0525, 0.4055, 0.9681]], "relaxed_in": "r²SCAN", "starting_structure": "a calculated one from the Open Quantum Materials Database"}, "ground_state": {"method": "r²SCAN", "program": "dft", "energy_above_hull_meV_per_atom": 0, "magnetic_order": "none"}, "notes_on_the_results": {"notes": ["Every transition is moved up by 0.28 eV, which makes the least direct gap 1.09 eV, as in HSE06. The band gap in HSE06 is 0.57 eV, and without phonons nothing is absorbed between the two.", "The transition across r²SCAN's least direct gap, at a point near k = (0.71, 0, −0.37), is weak: its Kane energy 2|p|²/m is 0.02 eV, as a mean over polarisations. The first transition at that point whose mean Kane energy is 1 eV or more lies 1.09 eV higher.", "Some polarisation reaches 1 per μm at 1.19 eV, and at 1.61 eV all of them do, a spread of 0.43 eV. The first polarisation lies at 46° from a and the last at 19° from a, 65° apart.", "Up to 8 eV, the mean ε₂, smoothed by 0.1 eV, has peaks of 13 at 3.5 eV and 13 at 4.4 eV.", "Light of 589 nm lies above the direct gap, so the index there is the real part of a complex one, which we haven't tested and which can change fast with the wavelength. The mean index rises by 0.2308 from 656 to 486 nm, for an Abbe number of 12.2, which doesn't count, since the crystal absorbs at or near those wavelengths.", "Sunlight (AM1.5G) offers 63.7 mA/cm² above the band gap of 0.57 eV, of which a film 500 nm thick on a mirror, with no reflection at its front, absorbs 37.3 by direct transitions. With only the radiative loss of a perfect absorber with that gap, a film's efficiency would be 10.0%. With so indirect a gap a real film also absorbs with a phonon's help, as silicon does, and could be far more efficient.", "Spin–orbit coupling, which is left out, widens the band gap by 0.05 eV, but hardly changes the least direct one.", "The onsets share the error of HSE06's gap. In our tests on 27 semiconductors to which it gave under 1 eV, HSE06 missed the measured gap by 0.2 eV on average.", "The remaining notes are on the crystal's structure and ground state.", "The crystal's relaxation began in space group Cc with 8 atoms in the primitive cell, and ended within 0.03 Å of the higher symmetry of space group C2/c.", "In r²SCAN, a gap as narrow as this crystal's is often half the real one, or less."]}, "run_times": {"this_property": ["HSE06 single point with band energies (8 atoms, 96 k-points, bands at 8 k-points): 31 s on 16 vCPUs (Intel Xeon).", "r²SCAN single point with independent-particle optics (8 atoms, 192 k-points, 48-point k-mesh for the optics, 70 bands, k·p interpolation between the k-points): 50 s on 4 vCPUs (Intel Xeon).", "r²SCAN single point with independent-particle optics (8 atoms, 192 k-points, 1 k-point for the optics, 12 empty bands): 20 s on 4 vCPUs (Intel Xeon).", "Together these used 13 vCPU-minutes."]}}